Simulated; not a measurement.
{"formula": "KLiNp2Te4", "space_group": "Cmcm", "property": "electric field gradients and quadrupole couplings", "method": {"name": "r²SCAN+rVV10", "program": "dft", "known_error": "In our tests on 74 crystals, none a known magnet or with a U, 83 quadrupole couplings lay typically 10% from the measured ones, but small ones can be far off, and in four salts with nearly degenerate d orbitals Fe's Mössbauer splittings were mostly 1.6 to 3 times too large."}, "notes": ["The gradients are for atoms at rest. Vzz is the tensor's principal value of largest size. A coupling is the size of eQVzz/h, for the isotope's tabulated quadrupole moment Q (Stone, IAEA, INDC(NDS)-0833, 2021). A site's number counts its element's sites in the structure's order.", "Spin–orbit coupling is left out, which can move the gradients at and beside Np and Te. In our tests it moved some heavy elements' by next to nothing, and Bi's in Bi₂Se₃ by over half.", "The gradients are those of the magnetic state, whose order, uneven filling of the orbitals or slight distortion can give a site a gradient or an asymmetry that the structure's symmetry forbids. Where it makes a site's atoms differ, the largest is given. An NQR line leaves out the hyperfine field of that order, which would split it.", "The remaining notes are on the crystal's structure and ground state.", "A partly filled 5f shell has several states in r²SCAN, and a calculation can end in one that is up to 0.1 eV per atom above the lowest, with another gap and another ranking of the magnetic orders.", "The ground state's moments on neptunium are the spins alone, without the orbital moments that spin–orbit coupling brings. The real moments on neptunium, and their order, may be quite different, or they may vanish.", "Spin–orbit coupling, which is left out, splits the 5f bands of neptunium, and may change the band gap markedly.", "r²SCAN+rVV10 can choose the wrong magnetic order, or give one to a crystal that really has none."], "caution": "The crystal's structure or ground state is in some doubt; see the notes after the results.", "structure": {"cell": {"a": 4.548, "b": 14.996, "c": 15.827}, "sites": [["K", "4c", 0, 0.1131, 0.25], ["Li", "4c", 0, 0.84, 0.25], ["Np", "8f", 0, 0.3663, 0.0632], ["Te", "4a", 0, 0, 0], ["Te", "4c", 0, 0.4383, 0.25], ["Te", "8f", 0, 0.2689, 0.613]], "relaxed_in": "r²SCAN+rVV10", "starting_structure": "a calculated one from the Alexandria database"}, "values": {"sites": {"K": {"Vzz_1e21_V_per_m2": 0.79, "asymmetry": 0.43, "isotope": "39K", "quadrupole_coupling_size_MHz": 1.15, "highest_NQR_line_MHz": 0.591}, "Li": {"Vzz_1e21_V_per_m2": -0.048, "asymmetry": 0.56, "Vzz_axis": "along a", "isotope": "7Li", "quadrupole_coupling_size_MHz": 0.046, "highest_NQR_line_MHz": 0.024}, "Np": {"Vzz_1e21_V_per_m2": null}, "Te1": {"Vzz_1e21_V_per_m2": -5.85, "asymmetry": 0.68}, "Te2": {"Vzz_1e21_V_per_m2": -1.64, "asymmetry": 0.44}, "Te3": {"Vzz_1e21_V_per_m2": 1.8, "asymmetry": 0.31}}}, "ground_state": {"method": "r²SCAN+rVV10", "program": "dft", "energy_above_hull_meV_per_atom": 0, "magnetic_order": "ferromagnetic"}, "notes_on_the_results": {"notes": ["In 10²¹ V/m², Vzz comes out as +4.82 (asymmetry 0.44) at Np. That isn't given as a value, since the f shell may be partly filled, and this calculation can't be relied on for which of its orbitals are filled.", "The remaining notes are on the crystal's structure and ground state.", "The gap depends on the magnetic order: on the k-points of the final runs in r²SCAN+rVV10, an order with opposed spins at +4.8 meV per Np has a gap about 0.6 eV wider than the given order's.", "In r²SCAN+rVV10, a gap as narrow as this crystal's is often half the real one, or less."]}, "run_times": {"this_property": ["r²SCAN+rVV10 single point with electric field gradients (16 atoms, 96 k-points, spin-polarised): 6.1 min on 16 vCPUs (AMD EPYC)."]}}